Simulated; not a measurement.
{"formula": "ScTiCu4GaAl", "space_group": "P4/mmm", "property": "Bader charges", "method": {"name": "r²SCAN, with Bader's analysis of the density", "program": "our DFT code", "known_error": "In our tests on over 100 crystals, our DFT code's and VASP's mean charges of an element differed by 0.01 e in the median, and by about 0.3 e at most, in perchlorates, where our DFT code's match a calculation with all the electrons."}, "notes": ["A Bader charge is not an oxidation state: in a salt it's usually smaller, and in an alloy it also counts how the atoms share the space.", "Our own script averages the atoms' charges, and gives any maximum of the density on a bond between two like atoms of a non-metal or metalloid to those atoms.", "Electrons between the atoms, as in an electride, count as an atom's unless the density has a maximum there."], "structure": {"cell": {"a": 4.293, "c": 6.024}, "sites": [["Sc", "1a", 0, 0, 0], ["Ti", "1d", 0.5, 0.5, 0.5], ["Cu", "4i", 0, 0.5, 0.2607], ["Ga", "1b", 0, 0, 0.5], ["Al", "1c", 0.5, 0.5, 0]], "relaxed_in": "r²SCAN", "starting_structure": "a calculated one from the Open Quantum Materials Database"}, "values": {"mean_charges_e": {"Sc": 1.49, "Ti": 1.35, "Cu": -0.9, "Ga": -0.13, "Al": 0.91}, "mean_basin_volumes_Å3": {"Sc": 10.2, "Ti": 10.2, "Cu": 16.1, "Ga": 14.9, "Al": 11.2}}, "ground_state": {"method": "r²SCAN", "program": "our DFT code", "energy_above_hull_meV_per_atom": 11, "magnetic_order": "none"}, "run_times": {"this_property": ["Our DFT code, r²SCAN single point with Bader charges (8 atoms, 768 k-points): 26 s on 4 vCPUs (AMD EPYC)."]}}